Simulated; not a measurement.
{"formula": "Ca4BiPO", "space_group": "I4mm", "property": "electronic permittivity and Born charges", "method": {"name": "HSE06 perturbation theory, with the ions held, on the structure from r²SCAN", "program": "dft", "known_error": "In our tests of HSE06 on 19 crystals without moments, the electronic permittivity was typically 2% from the measured one, and at worst 35% too low."}, "notes": ["The indices and the reflectance, at normal incidence, hold well below the gap and above the vibrations, and the polarisability is by Clausius and Mossotti's relation. A single permittivity is a mean over directions, and the single index and the reflectance follow from the mean electronic permittivity. The principal indices are listed lowest first, and the birefringence is their spread.", "Tensors have x along a and y in the plane of a and b, and a Born tensor is that of the atom at its site's listed position, with a row for each direction of the field. An element's sites are numbered in the structure's order.", "The structure's stability wasn't tested in HSE06.", "The values leave out spin–orbit coupling.", "The remaining notes are on the crystal's structure and ground state.", "Without spin–orbit coupling, the gap in r²SCAN of a compound of Pb, Bi or Po can be far wider than the real one, as it is in PbTe and Bi₂Te₃.", "With spin–orbit coupling a gap in r²SCAN is usually too narrow, so it needn't be nearer the real one than the gap without."], "caution": "Some of these results are doubtful; see the notes after them.", "structure": {"cell": {"a": 4.585, "c": 16.238}, "sites": [["Ca", "2a", 0, 0, 0], ["Ca", "2a", 0, 0, 0.3528], ["Ca", "4b", 0, 0.5, 0.1549], ["Bi", "2a", 0, 0, 0.8031], ["P", "2a", 0, 0, 0.5308], ["O", "2a", 0, 0, 0.1409]], "relaxed_in": "r²SCAN", "starting_structure": "a calculated one from the Open Quantum Materials Database"}, "values": {"electronic_permittivity": 7.24, "refractive_index": 2.69, "principal_refractive_indices": [2.629, 2.72, 2.72], "birefringence": 0.091, "reflectance_below_the_gap": 0.21, "electronic_polarisability_Å3_per_formula_unit": 27.5, "electronic_permittivity_tensor": [[7.4, 0, 0], [0, 7.4, 0], [0, 0, 6.91]], "born_charges_e": [{"site": "Ca1", "mean": 2.38, "tensor": [[2.34, 0, 0], [0, 2.34, 0], [0, 0, 2.46]]}, {"site": "Ca2", "mean": 2.18, "tensor": [[2.36, 0, 0], [0, 2.36, 0], [0, 0, 1.81]]}, {"site": "Ca3", "mean": 2.27, "tensor": [[2.6, 0, 0], [0, 1.87, 0], [0, 0, 2.36]]}, {"site": "Bi", "mean": -2.71, "tensor": [[-2.79, 0, 0], [0, -2.79, 0], [0, 0, -2.55]]}, {"site": "P", "mean": -3.24, "tensor": [[-3.08, 0, 0], [0, -3.08, 0], [0, 0, -3.58]]}, {"site": "O", "mean": -3.15, "tensor": [[-3.3, 0, 0], [0, -3.3, 0], [0, 0, -2.85]]}]}, "ground_state": {"method": "r²SCAN", "program": "dft", "energy_above_hull_meV_per_atom": 7, "magnetic_order": "none"}, "notes_on_the_results": {"notes": ["Those differ slightly, which adds to the error of any difference between the runs, and can by itself fail a check.", "The field's first k-mesh was too coarse, so HSE06's response is from a finer one.", "Where the gap without exact exchange is narrow or closed, as it is here, HSE06's electronic permittivity can be far off."]}, "run_times": {"this_property": ["HSE06 single point (7 atoms, 32 k-points): 12 s on 16 vCPUs (Intel Xeon).", "HSE06 DFPT permittivity and Born charges with their ground state (7 atoms, 32 k-points): 4.4 min on 16 vCPUs (Intel Xeon).", "r²SCAN DFPT permittivity and Born charges with their ground state (7 atoms, 32 k-points): 53 s on 4 vCPUs (Intel Xeon).", "r²SCAN DFPT permittivity and Born charges with their ground state (7 atoms, 100 k-points, 600-point k-mesh for the density and further k-points of its own for the field's response): 1.8 min on 4 vCPUs (AMD EPYC).", "HSE06 DFPT permittivity and Born charges with their ground state (7 atoms, 147 k-points, further k-points of its own for the field's response): 3.7 min on 32 vCPUs (Intel Xeon).", "Together these used 3.4 vCPU-hours."]}}